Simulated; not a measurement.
{"formula": "Ag8TiS6", "space_group": "Pna2_1", "property": "band gap", "method": {"name": "HSE06, without phonons or spin–orbit coupling, but for the values that name the coupling", "program": "dft", "known_error": "In our tests on nine compounds of Cu with an early transition metal, HSE06 was usually too wide, by 0.3 eV on average, and in two such oxides of Ag it was within 0.25."}, "notes": ["HSE06's band edges were sought on its k-mesh, at points where the ground state's bands lie at or near their edges, and where its own levels pointed to a narrower gap. So a place that symmetry doesn't fix is usually taken from those bands, and is only rough.", "Coordinates of k are in the reciprocal axes of the conventional cell."], "caution": "The crystal's structure or ground state is in some doubt; see the notes after the results.", "structure": {"cell": {"a": 15.195, "b": 7.483, "c": 10.641}, "sites": [["Ag", "4a", 0.0153, 0.0061, 0], ["Ag", "4a", 0.0464, 0.2232, 0.2279], ["Ag", "4a", 0.0847, 0.6079, 0.5602], ["Ag", "4a", 0.0895, 0.5673, 0.9076], ["Ag", "4a", 0.1268, 0.2295, 0.7587], ["Ag", "4a", 0.2281, 1.0107, 0.9452], ["Ag", "4a", 0.2282, 0.8816, 0.5591], ["Ag", "4a", 0.2377, 0.5537, 0.7284], ["Ti", "4a", 0.1251, 0.7412, 0.2327], ["S", "4a", 0.0024, 0.7176, 0.1099], ["S", "4a", 0.1272, -0.0155, 0.3631], ["S", "4a", 0.1241, 0.8027, 0.7478], ["S", "4a", 0.1192, 0.2623, -0.0038], ["S", "4a", 0.121, 0.4856, 0.347], ["S", "4a", 0.2448, 0.7399, 0.1023]], "relaxed_in": "r²SCAN", "starting_structure": "a measured one from the Crystallography Open Database"}, "values": {"band_gap_eV": 1.52, "gap_type": "indirect, but nearly direct", "valence_top_at": "near k = (0.33, 0, 0)", "conduction_bottom_at": "Γ", "least_direct_gap_eV": 1.53, "least_direct_gap_at": "Γ", "band_gap_with_spin_orbit_eV": 1.48}, "ground_state": {"method": "r²SCAN", "program": "dft", "energy_above_hull_meV_per_atom": 4, "band_gap_eV": 0.95, "magnetic_order": "none"}, "notes_on_the_results": {"notes": ["At their nearest, the two edges' k-points lie 0.14 Å⁻¹ apart.", "The gap with spin–orbit coupling is HSE06's, less the 0.04 eV that the coupling takes from the gap in r²SCAN on this structure.", "The remaining notes are on the crystal's structure and ground state.", "The crystal's relaxation moved far from the starting structure."]}, "run_times": {"this_property": ["HSE06 single point with band energies (60 atoms, 4 k-points, bands at 1 k-point): 70 s on 32 vCPUs (AMD EPYC).", "r²SCAN+SOC single point with band energies (60 atoms, 12 k-points, with a search for the band edges over many further k-points): 26 min on 16 vCPUs (AMD EPYC).", "Together these used 7.5 vCPU-hours.", "Of these, the runs added for a study of the band edges with spin–orbit coupling (methods run: r²SCAN+SOC) used 6.9 vCPU-hours.", "A calculation may also rest on runs that weren't added for it."]}}